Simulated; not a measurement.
{"formula": "Mn2Rh3In", "space_group": "Cmmm", "property": "orbital make-up of the electronic states", "method": {"name": "r²SCAN, with Löwdin's projections of the states", "program": "our DFT code", "known_error": "In our tests on 61 crystals, our DFT code and VASP agreed within 0.05 eV on a centre and 1 point on a share nine times in ten, but another choice of orbitals often changes a share by 10 to 60% of itself, and typically moves a centre by 0.1 eV, or by 0.3 for an early metal's d and 0.7 for a metal's p."}, "notes": ["Our DFT code projects the states on free atoms' orbitals, made orthogonal by Löwdin's method, and our own script averages over energy, so counts and shares are approximate.", "A shell's centre is the mean energy of the middle 80% of its filled states, over all its element's atoms, and its marks are the means around their 10% and 90% points. Its count includes its share of the bonds, so a formally empty shell has one too.", "Energies are from the Fermi level, and states are counted down to −12 eV, or −17 for In 5s and In 5p. A shell may have gaps between its marks, so its centre is a mean and needn't be a level. Weight in a distant band can pull a mark far out, and the centre too.", "Densities of states are of both spins, and are converged to about 5%, except beside narrow peaks and in dips. Those at the Fermi level are averaged over about 0.1 eV, so beside a steep edge they take in its tail.", "The rest of the states lies in shells that aren't named, such as most elements' outer s, or in no orbital, as between the atoms. Most metals' empty p shells aren't projected on, so their neighbours' counts and shares take in part of that weight.", "These states are calculated without spin–orbit coupling, which would split In 5p.", "The remaining notes are on the crystal's structure and ground state.", "r²SCAN can give a metal moments that are too large, or that the real one lacks, and can choose the wrong order.", "r²SCAN's large moments on Mn made several metals' volumes over 5% too large in our tests."], "values": {"filled_shells": {"Mn 3d": {"electrons_per_atom": 5.4, "centre_eV": -2.68, "lower_mark_eV": -4.4, "upper_mark_eV": -0.9}, "Rh 4d": {"electrons_per_atom": 8.5, "centre_eV": -2.38, "lower_mark_eV": -4.3, "upper_mark_eV": -0.8}, "In 5s": {"electrons_per_atom": 1.1, "centre_eV": -6.66, "lower_mark_eV": -8.5, "upper_mark_eV": -2.6}, "In 5p": {"electrons_per_atom": 2.2, "centre_eV": -3.68, "lower_mark_eV": -6.4, "upper_mark_eV": -1.0}}, "states_at_the_fermi_level_per_eV_per_atom": 0.42, "mean_states_per_eV_per_atom_in_ranges_from_the_fermi_level": {"−1.5 to 0 eV": 1.14, "−0.3 to 0 eV": 0.46, "0 to 0.3 eV": 0.42, "0 to 1.5 eV": 0.39}, "shares_at_the_fermi_level_percent": {"Rh 4d": 62, "Mn 3d": 20, "In 5p": 6, "In 5s": 1, "the rest": 11}, "states_at_the_fermi_level_per_eV_per_atom_of_its_element": {"Mn 3d": 0.25, "Rh 4d": 0.52, "In 5s": 0.035, "In 5p": 0.15}}, "structure": {"cell": {"a": 4.343, "b": 13.065, "c": 3.151}, "sites": [["Mn", "4i", 0, 0.331, 0], ["Rh", "2c", 0.5, 0, 0.5], ["Rh", "4j", 0, 0.1701, 0.5], ["In", "2a", 0, 0, 0]], "relaxed_in": "r²SCAN", "starting_structure": "a calculated one from the Alexandria database"}, "ground_state": {"method": "r²SCAN", "program": "our DFT code", "energy_above_hull_meV_per_atom": 17, "magnetic_order": "antiferromagnetic"}, "notes_on_the_results": {"notes": ["Within 1.5 eV of the Fermi level the density of states, per eV and atom and averaged over about 0.1 eV, is highest (2.28) at the lower end of that range. Within 1.5 eV of the Fermi level it is lowest (0.26) at +0.50 eV."]}, "run_times": {"this_property": ["Our DFT code, r²SCAN single point with density of states (12 atoms, 264 k-points, 1,575-point k-mesh for the density of states, spin-polarised): 43 s on 16 vCPUs (AMD EPYC)."]}}